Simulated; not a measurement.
{"material": "amorphous Hf₅₉Al₂₉Zr₁₂ oxide", "nominal_atomic_percent": {"Al": 10.16, "Hf": 20.67, "O": 64.97, "Zr": 4.2}, "how_its_cells_were_made": "The learned potential PET-MAD-S 1.6 cooled 6 melts of about 98 atoms (starting temperature 4100 to 4500 K) at 91 to 270 K/ps, with its pressure corrected to DFT's, to 45% of their starting temperature, and then to 300 K in a few ps. VASP, in r²SCAN+rVV10 without spin, then relaxed each glass's atoms and volume at 0 K. Springs kept the hot anions from pairing. So fast a quench leaves more disorder than a real glass has, and the composition may really crystallise or unmix.", "cells": 6, "density": {"method": "The volume that VASP's r²SCAN+rVV10 gave after the learned potential's quench.", "known_error": "It was 4% from the measured density (root mean square) in 45 oxide glasses and dense films.", "g_per_cm3": 7.53}, "thermal_conductivity": {"method": "Calculated by the harmonic theory of Allen and Feldman, in r²SCAN+rVV10 without spin, by our plane-wave PAW DFT code. That relaxed each cell's atoms again at its volume, to 0.003 eV/Å, and found its force constants by perturbation theory, at 500 eV and Γ. They were interpolated to 4×4×4 wavevectors, with the long-ranged forces of the Born charges. A mode's diffusivity sums its couplings to the others by the heat flux, and we gave that sum's delta function a Gaussian's standard deviation of 1.2 to 1.3 meV, which is four spacings of the lower half of the modes. The modes have Bose–Einstein statistics, and the structure is frozen at every temperature. Anharmonicity, the long free paths of sound waves, any electrons' heat and a film's interfaces are left out.", "known_error": "It usually reads low, and it failed its check on films. For about 55 bulk oxide glasses at room temperature, it gave a median 0.8 of the measured value, and 0.65 to 1.1 for eight in ten. About a quarter of those were measured as diffusivities, which we multiplied by our own heat capacities. For 19 oxide and nitride films the median was 0.8 too, but that range was 0.5 to 1.6, and it predicted the changes between one laboratory's films no better than assuming none. In–Zn and In–Ga–Zn oxides read 0.45 to 0.75, and no oxide of Hf or Zr could be checked. Other temperatures are nearly unchecked, and the cold values can be much lower still, as Si₃N₄'s was at 100 K.", "numerical_tests": "In tests on three to fourteen oxide cells each, other k-points, a higher cutoff or HSE06 moved the value at 300 K by under 2%. Twice the atoms moved Al₂O₃'s by 2%, and SiO₂'s by −1 ± 8%. VASP's force constants, with our own sum, agreed within 3% in two cells.", "cautions": ["Some of these results are doubtful; see the notes after them."], "at_300_k_w_per_m_k": 0.865, "its_standard_error_over_the_cells": 0.01, "by_cell_at_300_k_w_per_m_k": {"1": 0.86, "2": 0.893, "3": 0.842, "4": 0.84, "5": 0.853, "6": 0.904}, "thermal_diffusivity_at_300_k_mm2_per_s": 0.341, "by_temperature_w_per_m_k": {"100 K": 0.392, "150 K": 0.559, "200 K": 0.692, "250 K": 0.792, "300 K": 0.865, "400 K": 0.959, "500 K": 1.01, "600 K": 1.04}, "notes_on_the_results": {"cautions": ["In cell 6, some interpolated modes away from Γ are imaginary, and are left out."]}}, "minimum_thermal_conductivity": {"method": "Cahill and Pohl's formula, for comparison, with the speeds of sound from Voigt's averages of VASP's r²SCAN+rVV10 elastic constants. For those a learned potential proposed how the ions follow a strain.", "known_error": "For about 75 oxides and nitrides, the value at 300 K was a median 1.0 times the measured one, and 0.7 to 1.6 for eight in ten. Such cells' Young's moduli average about a fifth under the measured ones, so the speeds are probably a tenth low.", "longitudinal_and_transverse_speeds_km_per_s": [5.34, 2.74], "at_300_k_w_per_m_k": 1.0, "at_high_temperature_w_per_m_k": 1.2}, "thermodynamics": {"method": "Our harmonic sums over the same r²SCAN+rVV10 modes of our DFT code, at constant volume.", "known_error": "They weren't checked against measurements. They leave out anharmonicity, expansion, the glass transition and the configurational entropy.", "heat_capacity_j_per_g_k": {"100 K": 0.13, "150 K": 0.2, "200 K": 0.259, "250 K": 0.303, "300 K": 0.337, "400 K": 0.381, "500 K": 0.406, "600 K": 0.422}, "vibrational_entropy_at_300_k_j_per_k_and_mole_of_atoms": 18.3, "zero_point_energy_mev_per_atom": 73.6}, "vibrations": {"method": "Our sums over the same harmonic r²SCAN+rVV10 modes and Allen–Feldman diffusivities of our DFT code, with the cells pooled. A participation ratio is 1 where all atoms share a mode's energy equally.", "known_error": "They weren't checked against measurements. In four cells of various glasses, VASP's wavenumbers agreed within about 5 cm⁻¹ (root mean square). So small a cell describes the lowest band poorly, and overstates a localised mode's participation ratio.", "columns": ["per cent of the modes", "their mean diffusivity in mm²/s", "per cent of the conductivity at 300 K", "their mean participation ratio at Γ", "per cent of the infrared intensity at Γ, by the Born charges of every cell"], "by_wavenumber_per_cm": {"0 to 100": [7.9, 0.582, 18.4, 0.2, 0.7], "100 to 200": [16.6, 0.359, 23.0, 0.27, 4.4], "200 to 300": [14.6, 0.295, 15.4, 0.38, 13.8], "300 to 400": [14.0, 0.313, 14.0, 0.4, 21.6], "400 to 500": [14.1, 0.316, 12.4, 0.37, 21.0], "500 to 600": [12.1, 0.29, 8.2, 0.33, 17.3], "600 to 700": [9.1, 0.286, 4.9, 0.3, 11.5], "700 to 800": [7.3, 0.256, 2.8, 0.23, 5.4], "800 to 900": [4.0, 0.164, 0.8, 0.12, 3.5], "900 to 1000": [0.3, 0.086, 0.0, 0.04, 0.6], "1000 to 1100": [0.1, 0.043, 0.0, 0.02, 0.2]}}, "dielectric_response": {"method": "Perturbation theory in r²SCAN+rVV10 by our DFT code, on a shifted 2×2×2 mesh, with the ions' part from the harmonic modes at Γ. One soft mode can dominate that part in a cell, so these are medians over every cell.", "known_error": "These weren't themselves checked against measurements. In 356 oxide cells both constants were a median 2% above those of a method in VASP, whose static constant erred by about 25% against measured oxides. That one was 1.6 to 1.8 times too high for five of nine films with much La or Zr, and only 0.4 to 0.6 of the four highest measured constants, those of Nb₂O₅, SrTa₂O₆, LaLuO₃ and a bismuth borate.", "electronic_dielectric_constant": 4.07, "static_dielectric_constant": 17.7, "mean_born_charges_e": {"Al": 3.0, "Hf": 4.9, "O": -2.35, "Zr": 4.91}}, "notes_on_the_results": {"remarks": ["1 of the 6 melts showed Bragg peaks at first, and ended amorphous only when cooled again, faster."]}, "run_times": ["r²SCAN+rVV10 relaxation, perturbation theory with a field and Allen–Feldman sums in our DFT code, 6 runs (97 to 100 atoms): 566 to 775 s each on 16 vCPUs (AMD EPYC)."]}